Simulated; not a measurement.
{"formula": "K3V(PO4)2", "space_group": "P-3m1", "property": "electric field gradients and quadrupole couplings", "method": {"name": "r²SCAN+U (U = 1 eV on V)", "program": "dft", "known_error": "In our tests on 74 crystals, none a known magnet or with a U, 83 quadrupole couplings lay typically 10% from the measured ones, but small ones can be far off, and in four salts with nearly degenerate d orbitals Fe's Mössbauer splittings were mostly 1.6 to 3 times too large."}, "notes": ["The gradients are for atoms at rest. Vzz is the tensor's principal value of largest size. A coupling is the size of eQVzz/h, for the isotope's tabulated quadrupole moment Q (Stone, IAEA, INDC(NDS)-0833, 2021). A site's number counts its element's sites in the structure's order.", "The gradients are those of the magnetic state, whose order, uneven filling of the orbitals or slight distortion can give a site a gradient or an asymmetry that the structure's symmetry forbids. Where it makes a site's atoms differ, the largest is given. An NQR line leaves out the hyperfine field of that order, which would split it.", "The remaining notes are on the crystal's structure and ground state.", "In our tests on oxides, the gap in r²SCAN with a U missed measured ones by 0.5 eV on average, and was about as often too wide as too narrow.", "r²SCAN+U can choose the wrong magnetic order, or give one to a crystal that really has none."], "caution": "The crystal's structure or ground state is in some doubt; see the notes after the results.", "structure": {"cell": {"a": 5.393, "c": 7.494}, "sites": [["K", "1a", 0, 0, 0], ["K", "2d", "1/3", "2/3", 0.2706], ["V", "1b", 0, 0, 0.5], ["P", "2d", "1/3", "2/3", 0.7258], ["O", "2d", "1/3", "2/3", 0.9266], ["O", "6i", 0.1771, 0.8229, 0.6552]], "relaxed_in": "r²SCAN+U (U = 1 eV on V)", "starting_structure": "a calculated one from the Alexandria database"}, "values": {"sites": {"K1": {"Vzz_1e21_V_per_m2": -0.086, "asymmetry": 0.0, "isotope": "39K", "quadrupole_coupling_size_MHz": 0.126, "highest_NQR_line_MHz": 0.063}, "K2": {"Vzz_1e21_V_per_m2": 0.55, "asymmetry": 0.02, "isotope": "39K", "quadrupole_coupling_size_MHz": 0.801, "highest_NQR_line_MHz": 0.401}, "V": {"Vzz_1e21_V_per_m2": 7.8, "asymmetry": 0.09, "Vzz_axis": "along c", "isotope": "51V", "quadrupole_coupling_size_MHz": 9.8, "highest_NQR_line_MHz": 2.1}, "P": {"Vzz_1e21_V_per_m2": -3.16, "asymmetry": 0.0}, "O1": {"Vzz_1e21_V_per_m2": 7.54, "asymmetry": 0.0, "isotope": "17O", "quadrupole_coupling_size_MHz": 4.67, "highest_NQR_line_MHz": 1.4}, "O2": {"Vzz_1e21_V_per_m2": 10.3, "asymmetry": 0.15, "isotope": "17O", "quadrupole_coupling_size_MHz": 6.35, "highest_NQR_line_MHz": 1.9}}}, "ground_state": {"method": "r²SCAN+U", "program": "dft", "energy_above_hull_meV_per_atom": 16, "magnetic_order": "antiferromagnetic"}, "notes_on_the_results": {"notes": ["By Löwdin's projections, V's d orbitals hold 3.16 electrons, and dxy + dx²−y² − (dxz + dyz)/2 − dz² is +0.46, with z along the axis of Vzz. These counts move charge from anions to cations, so they compare only between sites with like neighbours, and to about 0.03 electron. A positive imbalance makes Vzz more positive, but uneven p orbitals, which aren't counted, often outweigh it.", "The remaining notes are on the crystal's structure and ground state.", "The crystal lies 16 meV per atom above another structure of this formula, in space group P2_1/c.", "The electrons with a U may settle in several states, and this is the lowest that a search found in this cell."]}, "run_times": {"this_property": ["r²SCAN+U single point with electric field gradients (28 atoms, 144 k-points, spin-polarised): 31 s on 16 vCPUs (Intel Xeon).", "r²SCAN+U single point (28 atoms, 144 k-points, spin-polarised): 46 s on 16 vCPUs (Intel Xeon).", "Together these used 21 vCPU-minutes."]}}